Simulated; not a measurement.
{"formula": "GaAl7N8", "space_group": "Cm", "property": "point defect", "of": {"defect": "Mg on Al's site", "site": ["Al", "2a", 0.0854, 0, 0.6667]}, "method": {"name": "r²SCAN supercell at one k-point, searched from several starting structures in PBEsol, corrected for its size, and set against HSE06's band edges, with the energies of the states that are stable or nearly so from a larger supercell of 128 atoms", "program": "VASP 6.6.1, with our DFT code for the band edges and the permittivity, and pydefect 0.10.1 for the correction", "known_error": "Twenty-four acceptors' levels were 0.26 eV from measured ones on average, and mostly too deep, and localised holes were up to 0.8 eV too deep; formation energies were 0.5 eV off for Schottky and Frenkel pairs, nearly all in halides, and a like calculation of neutral oxygen vacancies was 0.8 eV off; those tests had no larger supercell, with which 21 acceptors' error fell from 0.22 to 0.16 eV."}, "notes": ["Only the nearest neighbours are listed, so longer bonds may be left out. An element's sites are numbered in the order in which the structure lists them. HSE06 often makes so wide a gap too narrow, by a few tenths of an eV or, in the widest, by over 2 eV, so levels may lie further from one edge or both than is given, and one just inside the true gap may be missed. The edges' error also passes into the formation energies of charged states, and of those with a shallow or localised carrier.", "The remaining notes are on the crystal's structure and ground state.", "The gap in r²SCAN is typically 20 to 30% too narrow, by our tests."], "caution": "Some of these results are doubtful; see the notes after them.", "values": {"host_band_gap_eV": 5.23, "stable_charges": [0, -1], "further_charges_may_be_stable": true, "transition_levels": [{"charges": "0/-1", "above_valence_band_eV": 1.03, "below_conduction_band_eV": 4.2, "kind": "hole localised at the defect"}], "formation_energy_with_fermi_level_at_valence_band_top_eV": {"0": 2.12, "-1": 3.15}, "formation_energy_with_fermi_level_in_mid_gap_eV": 0.53, "growth_for_these_energies": {"favours_the_defect": "most", "chemical_potentials_from_elements_at_0_K_eV": {"Mg": -0.85, "Al": -2.23}, "in_equilibrium_with": ["N₂ gas at 1000 K and 1 bar", "solid GaN from the Materials Project", "solid Mg₃N₂ from the Materials Project"]}, "unpaired_electrons": {"0": 1, "-1": 0}, "capture_of_a_carrier": {"charge_before": 0, "captures": "electron", "zero_phonon_line_eV": 4.2, "relaxation_energy_eV": 0.6, "mean_phonon_energy_meV": 73, "huang_rhys_factor": 8.2, "classical_barrier_to_nonradiative_capture_eV": 5.36, "emission_peak_if_radiative_eV": 3.6, "emission_width_at_300_K_eV": 0.53}}, "structure": {"cell": {"a": 10.018, "b": 6.231, "c": 7.364, "beta": 132.88}, "sites": [["Ga", "2a", 0, 0, 0], ["Al", "2a", 0.0854, 0, 0.6667], ["Al", "2a", 0.5012, 0, 0.0005], ["Al", "2a", 0.5827, 0, 0.666], ["Al", "4b", 0.2511, 0.2502, 0.5007], ["Al", "4b", 0.3348, 0.2494, 0.1681], ["N", "2a", 0.3109, 0, 0.0007], ["N", "2a", 0.3929, 0, 0.6667], ["N", "2a", 0.8053, 0, 1], ["N", "2a", 0.8928, 0, 0.6602], ["N", "4b", 0.0613, 0.2506, 0.5007], ["N", "4b", 0.1471, 0.2547, 0.1709]], "relaxed_in": "r²SCAN", "starting_structure": "an ordered model of a disordered alloy, made by putting other elements into a structure from the Materials Project or the Crystallography Open Database and relaxing it with the learned potential PET-OMat"}, "ground_state": {"method": "r²SCAN", "program": "our DFT code", "energy_above_hull_meV_per_atom": 3, "magnetic_order": "none"}, "notes_on_the_results": {"notes": ["Charges from +1 to −1 were calculated, in a supercell of 64 atoms whose images lie 9.6 Å apart. There, at one mean-value k-point, away from Γ, VASP relaxed 44 defect structures with PBEsol, and then, with r²SCAN, the best at each charge that the defect held. A relaxation stops, often at its first step in the second functional, once it is predicted to gain under 4 meV more in the first or 8 meV in the second, and that gain is counted. One that runs out of steps may have up to 50 meV left. The size correction (after Kumagai and Oba) uses a static permittivity of 7.9 to 9.2 by axis. Each of three sites of Al had its own search through the charges. The numbers here are for the site Al1, on which the defect costs least in r²SCAN, to within 0.05 eV, at a charge of 0. Of the five sites that Al has, only three were calculated.", "Aligned by the mean electrostatic potential, HSE06's valence-band top lies 0.65 eV below r²SCAN's, and its conduction-band bottom 0.09 eV above r²SCAN's, whose gap is 4.49 eV with the supercell's settings. Unless it is said below, a deep level stays put while those edges move, so its depth changes by that edge's shift.", "With r²SCAN, VASP also relaxed the states that are stable or nearly so in a larger supercell, of 128 atoms whose images lie 11.8 Å apart, and corrected them likewise. That changed their energies by +0.02 eV at 0 with the hole trapped and +0.02 eV at −1. The results include those changes, while the structures, the relaxation that follows a capture and any other state's energy are the first cell's. Counting from the valence-band top, the first cell alone gave (0/−1) at 1.03 eV.", "At the level (0/−1) the hole is localised on a single N (one with 2 Al, 1 Ga and 1 Mg neighbours). Its energy is taken from the orbital that it empties, in the distorted cell with that orbital filled, since r²SCAN would spread it out, and moves with the valence-band top from r²SCAN to HSE06. It isn't known whether the defect can turn positive, since no starting structure put a second hole into the first one's distortion.", "At a charge of −1, it has 4 N at 2.03 Å, where Al had 4 N at 1.90 Å. At a charge of 0 the defect has the localised hole. 54% of its orbital is on one N, with 6% on another N nearby. The first N's 2 bonds to Al, of 1.84 Å, lengthen by 0.05 Å, its bond to Ga, of 1.91 Å, lengthens by 0.04 Å, and its bond to Mg, of 2.03 Å, lengthens by 0.15 Å.", "These energies put the crystal 3 meV per atom above its competing phases of other formulas, which is within the functional's error, so it is taken as level with them, which narrows the chemical potentials' range or fixes them.", "At a charge of 0 the defect can capture an electron from the conduction-band bottom, which frees 4.20 eV. The atoms then move, by 1.0 amu^½ Å in mass-weighted distance, and give 0.60 eV to phonons, so the emission peaks at 3.60 eV. Of that relaxation, 0.22 eV is the correction for the cell's size, mostly for the ions' polarisation beyond it. The motion and its forces are only those within the cell. By the forces that set off that motion, the phonons' mean energy is 73 meV, and so the Huang–Rhys factor is 8.2. That makes the band 0.50 eV wide at half its height in the cold, and 0.53 eV at 300 K. The two states' parabolas cross 5.4 eV up, which is the classical barrier to capture without light. Any error in HSE06's gap passes into these energies. Stiff modes rule the phonons' mean energy, so the Huang–Rhys factor is a lower bound. In our tests in GaN, this method's emission peaks were 0.15 to 0.9 eV too low.", "The levels on the other sites are only for information, and are from r²SCAN's energies in the first supercell, counted from HSE06's valence-band top. On Al5 it costs 0.02 eV more in mid-gap, and has (0/−1) at 0.97 eV. On Al4 it costs 0.06 eV more in mid-gap, and has (0/−1) at 0.98 eV.", "N₂ is taken as no richer than at 1000 K and 1 bar, and all else is at 0 K. With the Fermi level less than 2.08 eV below the conduction-band bottom its energy is below zero, so it would form until it had pushed the Fermi level back."]}, "run_times": {"this_property": ["Our DFT code, r²SCAN single point (16 atoms, 63 k-points): 11 s on 4 vCPUs (Intel Xeon Platinum 8259CL).", "Our DFT code, HSE06 single point (16 atoms, 32 k-points): 27 s on 16 vCPUs (Intel Xeon).", "Our DFT code, r²SCAN single point with band energies (16 atoms, 108 k-points, bands at 4 k-points): 22 s on 4 vCPUs (Intel Xeon Platinum 8259CL).", "Our DFT code, r²SCAN DFPT Γ-point phonons, permittivity and Born charges with their ground state (16 atoms, 63 k-points, 63-point k-mesh for the density and further k-points of its own for the field's response): 81 s on 4 vCPUs (Intel Xeon 6975P-C).", "pydefect, finite-size charge corrections, 51 runs: 1 to 3 s each on 4 vCPUs, summing to 1.7 min.", "Its runs, timed or not, include those on the perfect crystal, and any on an element, but not those behind its hull of competing phases."]}}